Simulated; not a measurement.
{"what": "The passage of one Rh atom through graphene with a single C vacancy whose 3 rim atoms are replaced by N.", "series": ["Metals through graphene with a single C vacancy whose 3 rim atoms are replaced by N (the metal changes)", "Rh through openings in graphene (the opening changes)"], "method": "Plane-wave PAW DFT in our DFT code, with a smooth cutoff about 510 eV, Gaussian smearing of 0.05 eV, a dipole correction and a search for lower electronic states at each minimum and top. Structures, and every value that names no other method, are from r²SCAN+rVV10 on a shifted 2×2 k-mesh, at its own lattice constant. The values of HSE06+rVV10, rev-vdW-DF2, RPBE are single points at those structures, and not their own minima or saddles. HSE06's rVV10 has our DFT code's own fitted damping. RPBE has no dispersion. Each value under energies includes the change that r²SCAN+rVV10 gave on a shifted 4×4 k-mesh. The periodic cell is neutral, with one guest, and the sheet free-standing, with no substrate, metal film or field. Energies are static, with no zero-point or thermal terms, and with collinear spin and no spin–orbit coupling.", "search": "The learned potential PET-MAD-S 1.6 proposed the structures: it dropped the atom on up to ten spots of each face (or of one, where they're alike) and put it at 16 random places in the sheet, all within 2.3 Å of the defect's middle, and relaxed 12 ways through, of which 2 had their minima relaxed in DFT. The minima and tops given here were then relaxed in r²SCAN+rVV10, with every atom free and the cell fixed, the tops by a climbing elastic band. The atom was also dropped into the widest channel in r²SCAN+rVV10 itself. The path is the lowest over all those hops, which may be joined through copies by symmetry. Hops that looked far lower than the highest weren't climbed. No path was tried on which the atom stays behind in place of one of the sheet's, so a lower route may exist.", "lab_check": "The barriers are unchecked, as we found no measured one for a metal's passage through a known opening. Against related measurements, mostly on supported sheets or bulk crystals, r²SCAN+rVV10 missed two of our marks. Taking a top under the free atom's energy plus 0.3 eV as passable, it gave 4 of 5 reported outcomes (3 of them inferred with DFT's help), but not the only one that was blocked, Au at bilayer silica. For K on graphene it gave a binding 46% (0.46 eV) stronger, and a height just over 7% lower, than those on graphite, against marks of 25% and 7%. It met our marks on 6 bond lengths in graphene's holes (1.2% off on average; 4 are EXAFS fits of N-doped carbon powders) and on adatoms' sites and magnetism (5 of 6 right, but not Co's site).", "known_errors": "The search can miss a lower path or minimum. A second one, with other random starts and twice the effort, moved 5 of 58 random cases' barriers by over 0.1 eV: one down by 0.4 eV (53%), and four up by 8 to 14%. Another learned potential led DFT to a barrier over 0.1 eV lower in 2 of 27 (by 4 to 5%), and to such a deeper minimum in 1 of 28 (by 7% of its binding). Cells about twice as large moved 10 barriers by 0.05 eV on average (1.5% of their mean, but 45% of the smallest), and their binding energies by up to 7%, though the cases that depend most on the k-mesh weren't among them. In 4 cases VASP, on the same structures, differed by up to 0.02 eV in the barrier (at most 8%) and up to 0.13 eV in the binding energy (29% of that one).", "definitions": "A minimum counts if the guest has pulled none of the sheet's atoms from its place and lies within 3.1 Å of the defect's axis, or else only where no other was found. A landing is the lowest such one that an atom dropped from that side relaxed into, which can lie within the sheet, or at which the proposed paths stopped at over 0.5 Å from the middle on that side, if the way from there has the same top. A barrier is the path's top over that landing, so it leaves out the energy to get away again afterwards. The binding energy is the free atom's and the empty sheet's, less that of the deepest minimum that counts, which needn't lie on the path. A height is over the sheet's middle plane, as that lies about the atom. The solid metal is fcc Rh.", "empty_sheet": {"cell": "N3C68", "unstrained_lattice_constant_A": 2.455, "faces_are_alike": true, "widest_straight_channel_radius_to_the_nuclei_A": 1.5, "buckling_A": 0.37, "cell_moment_muB": {"r²SCAN+rVV10": 1.0, "HSE06+rVV10": 1.0, "rev-vdW-DF2": 0.68, "RPBE": 0.87}, "work_function_of_the_upper_face_eV": 4.62, "about": "This is the lowest form that was found from starts near the plain cut. One whose atoms have hopped to other sites could be lower.", "largest_move_as_the_opening_relaxed_A": 0.21}, "free_atom_moment_muB": {"r²SCAN+rVV10": 3.0, "HSE06+rVV10": 3.0, "rev-vdW-DF2": 3.0, "RPBE": 3.0}, "outcome": "In r²SCAN+rVV10 the cell's moment is 2 μB at the upper landing and 0 at the top, so the barrier assumes that the spin changes freely on the way. In r²SCAN+rVV10 the opening holds the atom 2.8 eV more tightly than the perfect sheet does, so getting away costs more than passing.", "energies": {"barrier_from_above_eV": {"r²SCAN+rVV10": 2.53, "HSE06+rVV10": 2.94, "rev-vdW-DF2": 2.08, "RPBE": 2.18}, "binding_energy_eV": {"r²SCAN+rVV10": 4.19, "HSE06+rVV10": 4.01, "rev-vdW-DF2": 4.38, "RPBE": 3.35}, "top_over_the_free_atom_eV": {"r²SCAN+rVV10": -1.66, "HSE06+rVV10": -1.07, "rev-vdW-DF2": -2.29, "RPBE": -1.18}, "deepest_minimum_over_the_solid_metal_eV": {"r²SCAN+rVV10": 1.6}, "top_over_the_solid_metal_eV": {"r²SCAN+rVV10": 4.13}, "deepest_minimum_over_an_adatom_on_the_perfect_sheet_eV": {"r²SCAN+rVV10": -2.79, "HSE06+rVV10": -2.74, "rev-vdW-DF2": -2.61, "RPBE": -2.45}, "top_over_an_adatom_on_the_perfect_sheet_eV": {"r²SCAN+rVV10": -0.27, "HSE06+rVV10": 0.21, "rev-vdW-DF2": -0.52, "RPBE": -0.27}}, "agreement": {"barrier_from_above": "The 4 functionals span 0.86 eV (34% of r²SCAN+rVV10's value), and agree on the sign.", "binding_energy": "The 4 functionals span 1.03 eV (25% of r²SCAN+rVV10's value), and agree on the sign.", "top_over_the_free_atom": "The 4 functionals span 1.22 eV (73% of r²SCAN+rVV10's value), and agree on the sign."}, "rates": {"about": "log₁₀ of the passages a second of an atom at the upper landing, by Arrhenius's law with an assumed, and not calculated, attempt frequency of 10¹³ per second. It leaves out getting away on the far side, and the atom's leaving by easier ways.", "at_100_C": {"r²SCAN+rVV10": -21.2, "HSE06+rVV10": -26.7, "rev-vdW-DF2": -15.1, "RPBE": -16.4, "spread_in_decades": 11.6}, "at_400_C": {"r²SCAN+rVV10": -5.9, "HSE06+rVV10": -9.0, "rev-vdW-DF2": -2.6, "RPBE": -3.3, "spread_in_decades": 6.4}}, "landing_from_above": {"height_A": 1.5, "nearest_neighbours_A": {"N": [2.06, 2.06, 2.06]}, "guest_hirshfeld_moment_muB": 1.36, "guest_bader_charge_e": 0.61, "largest_move_of_a_sheet_atom_A": 0.49, "cell_moment_muB": {"r²SCAN+rVV10": 2.0, "HSE06+rVV10": 2.0, "rev-vdW-DF2": 2.0, "RPBE": 2.0}, "work_function_of_the_upper_face_eV": 3.88}, "top_of_the_path": {"height_A": -0.84, "nearest_neighbours_A": {"N": [1.8, 1.88, 1.93], "C": [2.29]}, "guest_hirshfeld_moment_muB": 0.0, "guest_bader_charge_e": 0.78, "sheet_bonds_opened": ["C–N from 1.33 to 1.89 Å"], "largest_move_of_a_sheet_atom_A": 1.44, "cell_moment_muB": {"r²SCAN+rVV10": 0.0, "HSE06+rVV10": 0.0, "rev-vdW-DF2": 0.0, "RPBE": 0.0}, "work_function_of_the_upper_face_eV": 4.22, "energy_of_bending_the_sheet_alone_eV": 4.24}, "path": {"about": "From above to below, in r²SCAN+rVV10, without the finer mesh. Energies count from the landing from above, and the images' include the smearing's entropy.", "steps": [{"minimum_eV": 0.0, "height_A": 1.5, "nearest_neighbours_A": {"N": [2.06, 2.06, 2.06]}}, {"hop": "climbed", "top_eV": 1.94, "images_height_A": [1.5, 1.38, 0.78, -0.2, -0.41], "images_eV": [0.0, 0.2, 1.94, 0.95, 0.7], "images_cell_moment_muB": [2.0, 2.0, 0.0, 0.0, 0.0]}, {"minimum_eV": 0.7, "height_A": -0.41, "nearest_neighbours_A": {"N": [1.87, 2.01, 2.05], "C": [1.98, 2.04]}}, {"hop": "climbed", "top_eV": 2.52, "images_height_A": [-0.41, -0.47, -0.84, -1.25, -1.52, -1.5], "images_eV": [0.7, 0.87, 2.52, 0.98, 0.09, 0.0], "images_cell_moment_muB": [0.0, 0.0, 0.0, 2.0, 2.0, 2.0]}, {"minimum_eV": 0.0, "height_A": -1.5, "nearest_neighbours_A": {"N": [2.06, 2.06, 2.06]}}], "crosses_this_far_from_the_axis_A": 0.7, "higher_paths_tops_eV": [2.72]}, "structures": {"about": "Cartesian positions in Å, from r²SCAN+rVV10, of the guest and of 24 of the sheet's atoms about its way.", "cell": [[14.728, 0.0, 0.0], [-7.364, 12.755, 0.0], [0.0, 0.0, 14.0]], "empty": ["N 1.30 -0.75 -0.04", "C -1.17 2.14 -0.05", "N -0.01 1.50 -0.17", "C -1.22 3.56 -0.01", "C 1.27 -2.08 0.02", "C 2.47 -2.84 0.02", "C 2.44 -0.06 -0.05", "C 3.70 -0.72 -0.03", "C 1.16 2.13 -0.10", "C 2.41 1.39 -0.09", "C 0.00 4.27 -0.02", "C 1.22 3.56 -0.03", "C 3.70 -2.13 0.00", "C 3.64 2.10 -0.06", "C -3.69 -0.72 0.01", "C -3.69 -2.13 0.02", "C -2.47 -2.83 0.03", "C -2.44 -0.05 0.07", "N -1.30 -0.74 0.20", "C -3.65 2.10 0.01", "C -2.41 1.39 0.01", "C 0.00 -4.20 0.05", "C -1.26 -2.08 0.10", "C 0.00 -2.78 0.07"], "landing_from_above": ["Rh -0.01 0.01 1.69", "N 1.33 -0.77 0.33", "C -1.19 2.15 0.16", "N 0.00 1.54 0.32", "C -1.23 3.56 0.02", "C 1.27 -2.11 0.17", "C 2.47 -2.84 0.02", "C 2.46 -0.04 0.17", "C 3.70 -0.72 0.02", "C 1.19 2.15 0.16", "C 2.42 1.40 0.15", "C 0.00 4.27 -0.02", "C 1.23 3.56 0.02", "C 3.70 -2.13 -0.01", "C 3.65 2.11 0.05", "C -3.70 -0.72 0.02", "C -3.69 -2.13 -0.02", "C -2.47 -2.84 0.02", "C -2.46 -0.04 0.16", "N -1.33 -0.77 0.32", "C -3.65 2.11 0.04", "C -2.42 1.40 0.14", "C 0.00 -4.22 0.05", "C -1.27 -2.11 0.16", "C 0.00 -2.80 0.15"], "top_of_the_path": ["Rh -0.18 0.23 -1.28", "N 1.32 -0.76 -0.56", "C -1.23 2.13 -0.55", "N 0.39 1.92 -1.49", "C -1.21 3.52 -0.30", "C 1.24 -2.10 -0.26", "C 2.45 -2.83 -0.09", "C 2.46 -0.01 -0.39", "C 3.68 -0.71 -0.13", "C 1.35 2.30 -0.67", "C 2.48 1.43 -0.40", "C 0.02 4.27 -0.17", "C 1.28 3.62 -0.20", "C 3.68 -2.13 -0.06", "C 3.69 2.13 -0.09", "C -3.74 -0.74 0.09", "C -3.72 -2.15 0.22", "C -2.50 -2.87 0.20", "C -2.53 -0.09 -0.21", "N -1.44 -0.87 -0.41", "C -3.67 2.09 -0.16", "C -2.44 1.36 -0.37", "C -0.01 -4.22 0.05", "C -1.31 -2.16 -0.08", "C -0.02 -2.81 -0.12"]}, "run_times": ["relaxation with r²SCAN+rVV10 in our DFT code (2 atoms): 4 s on 8 vCPUs (AMD EPYC).", "starting structures, relaxed by the learned potential PET-MAD-S 1.6 (71 atoms): 63 s on 4 vCPUs (AMD EPYC).", "r²SCAN+rVV10 relaxations in our DFT code, with searches for lower electronic states, 9 runs (71 to 72 atoms): 146 to 450 s each on 16 vCPUs (AMD EPYC).", "a search for resting places and paths, by the learned potential PET-MAD-S 1.6 (72 atoms): 654 s on 8 vCPUs (AMD EPYC).", "r²SCAN+rVV10 climbing elastic band in our DFT code, with a search for lower electronic states at its top, 3 runs (72 atoms): 1,145 to 1,489 s each on 16 vCPUs (AMD EPYC).", "single points in our DFT code, with searches for lower electronic states, by r²SCAN+rVV10, rev-vdW-DF2, RPBE, 4 runs (1 to 72 atoms): 53 to 510 s each on 16 vCPUs (AMD EPYC).", "HSE06+rVV10 single point in our DFT code, started from r²SCAN+rVV10's, with searches for lower electronic states, 4 runs (1 to 72 atoms): 14 to 43 s each on one H200.", "single points in our DFT code, with searches for lower electronic states, by r²SCAN+rVV10 (71 atoms): 148 s on 16 vCPUs (AMD EPYC).", "r²SCAN+rVV10 relaxation of the solid metal in our DFT code (1 atoms): 10 s on 8 vCPUs (AMD EPYC)."]}